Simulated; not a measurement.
{"formula": "InAs", "space_group": "F-43m", "property": "the elastic constants, and the bulk, shear and Young's moduli", "method": {"name": "small strains, starting from the crystal as relaxed in PBE", "program": "our DFT code", "run_in": "PBE", "as_run": ["Our DFT code strained the relaxed crystal, in PBE."], "in_general": "The cell is strained slightly along each independent direction, its atoms are relaxed, and the elastic constants are read from the stresses, in the ground state's own method and magnetic order. The moduli are Hill's means for a dense polycrystal at 0 K. They say how a perfect crystal gives at first, and nothing of when it yields or breaks. Our DFT code, VASP or ABINIT gives the forces and stresses, and our own scripts fit the constants to them. Outside our DFT code they also relax the atoms, and they correct VASP's stress for its cutoff."}, "notes": ["Our DFT code strained the relaxed crystal, in PBE."], "caution": "Some of these results are doubtful; see the notes after them.", "values": {"bulk_modulus_in_GPa": 48, "shear_modulus_in_GPa": 25, "Young's_modulus_in_GPa": 65}, "structure": {"cell": {"a": 6.186}, "sites": [["In", "4a", 0, 0, 0], ["As", "4c", 0.25, 0.25, 0.25]], "relaxed_in": "PBE", "starting_structure": "a measured one from the Crystallography Open Database"}, "notes_on_the_results": {"notes": ["Elastic constants in GPa (atoms relaxed under strains of about 2%): C₁₁ = 70.6, C₁₂ = 37.4, C₄₄ = 33.5.", "A polycrystal, by Hill's mean: bulk modulus 48.4 GPa, shear modulus 25.3 GPa, Young's modulus 64.6 GPa, Poisson's ratio 0.28.", "The constants are rough, as a strained cell's electrons converged only loosely."], "on_the_method": {"caveats": ["The constants are rough, as a strained cell's electrons converged only loosely."]}}, "run_times": {"this_calculation": ["Our DFT code, PBE relaxation in a fixed cell for the elastic constants, 2 runs (2 atoms, 19×19×19 k-mesh, 3 steps): 19 to 37 s each on 16 vCPUs (Intel Xeon).", "Our DFT code, PBE relaxation in a fixed cell for the elastic constants, with its SCF unconverged, 2 runs (2 atoms, 19×19×19 k-mesh, 2 steps): 59 s to 3.1 min each on 16 vCPUs (Intel Xeon).", "Together these used 81 vCPU-minutes."]}}